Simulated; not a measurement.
{"formula": "Ta2VO6", "space_group": "P-31m", "property": "electronic permittivity and Born charges", "method": {"name": "HSE06 perturbation theory, with the ions held, on the structure from r²SCAN+U (U = 1 eV on V), in its magnetic order", "program": "dft", "known_error": "In our tests of HSE06 on 15 magnetic insulators, beside four in which it gave no value or didn't finish, the electronic permittivity was typically 6% from the measured one, and no crystal's mean error was much over 10%, except in two compounds of Eu, whose values were 20 and 51% too high."}, "notes": ["The indices and the reflectance, at normal incidence, hold well below the gap and above the vibrations, and the polarisability is by Clausius and Mossotti's relation. A single permittivity is a mean over directions, and the single index and the reflectance follow from the mean electronic permittivity. The principal indices are listed lowest first, and the birefringence is their spread.", "Tensors have x along a and y in the plane of a and b, and a Born tensor is that of the atom at its site's listed position, with a row for each direction of the field.", "The values leave out spin–orbit coupling.", "The remaining notes are on the crystal's structure and ground state.", "In our tests on oxides, the gap in r²SCAN with a U missed measured ones by 0.5 eV on average, and was about as often too wide as too narrow.", "r²SCAN+U can choose the wrong magnetic order, or give one to a crystal that really has none."], "caution": "Some of these results are doubtful; see the notes after them.", "structure": {"cell": {"a": 5.214, "c": 4.507}, "sites": [["Ta", "2c", "1/3", "2/3", 0], ["V", "1b", 0, 0, 0.5], ["O", "6k", 0.3531, 0, 0.2332]], "relaxed_in": "r²SCAN+U (U = 1 eV on V)", "starting_structure": "a calculated one from the Alexandria database"}, "values": {"electronic_permittivity": 4.72, "refractive_index": 2.17, "principal_refractive_indices": [1.988, 2.26, 2.26], "birefringence": 0.272, "reflectance_below_the_gap": 0.137, "electronic_polarisability_Å3_per_formula_unit": 14.0, "electronic_permittivity_tensor": [[5.11, 0, 0], [0, 5.11, 0], [0, 0, 3.95]], "born_charges_e": [{"site": "Ta", "mean": 6.37, "tensor": [[7.55, 0, 0], [0, 7.55, 0], [0, 0, 4.0]]}, {"site": "V", "mean": 2.35, "tensor": [[2.29, 0, 0], [0, 2.29, 0], [0, 0, 2.48]]}, {"site": "O", "mean": -2.52, "tensor": [[-1.93, 0, 0.76], [0, -3.87, 0], [0.81, 0, -1.75]]}]}, "ground_state": {"method": "r²SCAN+U", "program": "dft", "energy_above_hull_meV_per_atom": 88, "magnetic_order": "antiferromagnetic"}, "notes_on_the_results": {"notes": ["The structure's stability wasn't tested in HSE06. In r²SCAN+U a vibration at Γ is imaginary, at 41i cm⁻¹.", "The remaining notes are on the crystal's structure and ground state.", "The crystal lies 88 meV per atom above another structure of this formula, a measured one (COD 1001151) in space group P4_2/mnm."]}, "run_times": {"this_property": ["HSE06 single point (18 atoms, 32 k-points, spin-polarised): 30 s on 16 vCPUs (AMD EPYC).", "HSE06 DFPT permittivity and Born charges with their ground state (18 atoms, 32 k-points, further k-points of its own for the field's response, spin-polarised): 3.4 min on 32 vCPUs (AMD EPYC).", "Together these used 1.9 vCPU-hours."]}}